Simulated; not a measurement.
{"title": "Dissociative adsorption, on bare Ta(110): HfCl₄ dissociates at its bond to Cl", "sort": "dissociative adsorption", "process": "Steps of this sort occur in chemical vapour and atomic layer deposition. These molecules and this surface are one of many combinations that were calculated for comparison, and need not be a working process.", "equation": "HfCl₄ → HfCl₃* + Cl*", "notation": "A star marks what is bound to the surface.", "surface": "bare Ta(110)", "molecules": ["HfCl₄, hafnium tetrachloride"], "series": [{"series": "on several surfaces: HfCl₄ dissociates at its bond to Cl", "what_changes": "the surface", "here": "bare Ta(110)"}, {"series": "on bare Ta(110): MCl₄ dissociates at its bond to Cl", "what_changes": "the central atom M", "here": "Hf"}, {"series": "on bare Ta(110): HfL₄ dissociates at its bond to L", "what_changes": "the ligand L", "here": "Cl"}], "method": {"slab": "The slab was cut from the bulk crystal, with 4 atomic layers. The lowest 2 are held at the bulk's places. The cell has r²SCAN+rVV10's own lattice constants. For this record DFT relaxed all but the 32 held atoms of the slab's 64 (Ta₆₄), in a periodic cell of 11.41 by 11.41 Å at 109° (1.23 nm²) that is 27.5 Å high.", "dft": "Plane-wave PAW DFT in our DFT code, with a cutoff of 510 eV (around which the plane waves fade out), a 3×3 mesh of k-points shifted from Γ by 0.5 and 0.5 of a step, Gaussian smearing of 0.2 eV and a dipole correction. Each gas is one molecule in a box, at the same cutoff. Structures were converged on r²SCAN+rVV10's own forces, to 0.03 eV/Å unless a doubt says otherwise, by our optimiser, in which a learned potential only chooses the next point. Each energy is then a single point with a search for lower electronic states, magnetic ones included. The values in rev-vdW-DF2 and RPBE are such single points on r²SCAN+rVV10's structures, and not those methods' own minima or saddles. RPBE has no dispersion term, so can put a state that dispersion binds, as it does a large adsorbed molecule, far too high.", "search": "Paths were searched with the potential PET-MAD (PET-MAD-S 1.6, learned from r²SCAN without spin), with D3(BJ) added. From 8 choices of reacting atoms it relaxed 261 poses with the bonds half made, tried to climb from 36 of them to saddles, and drove the bonds from 20 other starts, and found 23 paths, repeats included. The choices were of these sorts: over one Ta atom; with the molecule's Hf brought to a Ta atom bonded to ten Ta, and its Cl to a Ta atom bonded to ten Ta; with only the ligand brought to a Ta atom bonded to ten Ta. A second learned potential made 172 further searches for saddles and relaxed 200 poses of the adsorbed gas. One of the lowest paths was then tried in DFT. A lower path, or another reaction altogether, may exist. Any barrier between the gas and the path's start wasn't searched for in DFT.", "zero_point_terms": "They are harmonic, from the vibrations of 7 atoms at and around the reacting bonds, with all the others held. Each is for r²SCAN+rVV10's own states, and needn't suit a method whose value is between others.", "warnings": "The optimiser's points go through the program's interface for dynamics, which can warn of a trajectory's energy whenever the search jumps to an unrelated structure. A real change of electronic state at a given structure shows against its single point, and is then listed as a doubt."}, "known_errors": ["This sort of step missed our check against measurements. Against 10 barriers from the gas to the dissociation of H₂, CH₄ and NH₃ on elemental metals, derived from experiments, r²SCAN+rVV10 was off by 0.34 eV on average (55% of their mean size), and too low in 9. Of 24 differences over 0.3 eV between those cases, r²SCAN+rVV10 had the right sign in 24, and was off by 0.26 eV (35%) on average. Most of the references are for a rigid face, where ours relaxes. That of H₂ on Ru is on the way in from the gas, where ours is a later saddle. No precursor was checked.", "In 97 random steps of this kind, searched with one potential, a second search with twice the tries found a path more than 0.1 eV lower, or one with no barrier, in 16, where barriers averaged 0.9 eV. Three slower ones hadn't ended, and neither search can find a mechanism that wasn't among its routes.", "On our structures, mostly of non-metals, VASP's single points repeated 133 of r²SCAN+rVV10's barriers to 0.008 eV on average (1% of their mean size), and 159 reaction energies to 0.012 eV (1%). A finer k-mesh moved such values by under 0.01 eV on average (under 1%), and by 0.17 eV at most.", "Energies are electronic ones, extrapolated to no smearing, with no zero-point, thermal or entropy terms and no spin–orbit coupling. They hold for this slab and coverage, and the slab's size wasn't varied for this case."], "doubts": ["Some of these results are doubtful; see the notes after them."], "reacting_bonds": {"site_and_mechanism": "with the molecule's Hf brought to a Ta atom bonded to ten Ta, and its Cl to a Ta atom bonded to ten Ta (as the search began, since a pair that it drew together doesn't meet on the path)", "bonds_to_break": ["Hf65–Cl67"], "pairs_that_the_search_drew_together": ["Hf65–Ta50", "Cl67–Ta62"]}, "outcome": "No barrier was found along this path. DFT followed it downhill to the reacted state. It starts 0.40 eV below the reactants apart, with the gas's nearest atom 4.2 Å from one of the surface's. The gas can also stay whole, as the adsorbed complex, and the barrier from that is unknown.", "values": [{"quantity": "barrier from the path's start to its end", "definition": "No saddle was found, in r²SCAN+rVV10. The other methods didn't test that.", "eV": {"r²SCAN+rVV10": 0.0}}, {"quantity": "adsorption energy", "definition": "The energy of the adsorbed complex less that of the reactants apart. It's negative where the gas binds, before it reacts. Only places near the reacting sites were searched.", "eV": {"r²SCAN+rVV10": -3.18, "rev-vdW-DF2": -2.66, "RPBE": -1.1}, "agreement": "The slab's 2 methods with dispersion agree on the sign, and span 0.52 eV, or 16% of r²SCAN+rVV10's value. RPBE, without dispersion, has the same sign as r²SCAN+rVV10.", "zero_point_term_to_add_eV": {"r²SCAN+rVV10": 0.01}}, {"quantity": "reaction energy", "definition": "The energy of the path's end less that of the reactants apart. It's negative where the step releases energy. The product is the minimum in which this path ends, and may not be the lowest.", "eV": {"r²SCAN+rVV10": -3.66, "rev-vdW-DF2": -2.94, "RPBE": -1.16}, "agreement": "The slab's 2 methods with dispersion agree on the sign, and span 0.72 eV, or 20% of r²SCAN+rVV10's value. RPBE, without dispersion, has the same sign as r²SCAN+rVV10.", "zero_point_term_to_add_eV": {"r²SCAN+rVV10": 0.02}}], "notes": ["A separate search over sites and conformers found no product of this equation alone that lies more than 0.05 eV below this path's.", "DFT's first path had no barrier, and ended on the surface, before anything left, at -3.66 eV from the reactants apart in r²SCAN+rVV10. It then tried the proposed paths whose products the potential put lower. That gave a path whose saddles and end reach -3.43 eV, and whose last energy, with any further reactions, is -3.67 eV. It was less sound or not clearly better, so this record gives the first. The first's last energy is -3.66 eV."], "states": {"about": "All of these are r²SCAN+rVV10's, unless a key names another method. An atom's number is its place in the cell, and a bonded neighbour is any atom within about 1.3 times the sum of the covalent radii, which at a saddle can be a mere contact. Energies count from the surface before the step, with any arriving gas far away. Where a molecule has no bound empty level, its LUMO is a state of its box. A d band's centre is taken from 10 eV below the Fermi level to 5 eV above. The dipole is the whole cell's, and is positive where its positive end is on top.", "in_order": [{"state": "the surface before the step", "is": "a minimum", "bonded_neighbours_Å": {"Ta50": "10 Ta at 2.78 to 3.30", "Ta62": "10 Ta at 2.78 to 3.29"}, "bader_charges_e": {"Ta50": -0.13, "Ta62": -0.13}, "work_function_eV": 4.98, "d_band_centres_from_the_fermi_level_eV": {"Ta50": 0.65, "Ta62": 0.65}, "dipole_e_Å": 0.04}, {"state": "the arriving gas", "is": "a molecule of HfCl₄", "lengths_Å": {"Hf65–Cl67": 2.3}, "bonded_neighbours_Å": {"Hf65": "Cl69 2.30, Cl66 2.30, Cl68 2.30, Cl67 2.30", "Cl67": "Hf65 2.30"}, "bader_charges_e": {"Hf65": 2.39, "Cl67": -0.6}, "homo_lumo_gap_eV": {"r²SCAN+rVV10": 5.88}}, {"state": "the adsorbed complex", "is": "a minimum off the path, the lowest that was found with the gas whole and none of the step's bonds parted, which may lie at another site", "energy_eV": -3.18, "lengths_Å": {"Hf65–Cl67": 2.52, "Hf65–Ta62": 2.61, "Cl66–Ta58": 2.55}, "bonded_neighbours_Å": {"Ta58": "Cl66 2.55, 10 Ta at 2.83 to 3.44, Hf65 3.49", "Ta62": "Hf65 2.61, 10 Ta at 2.63 to 3.30", "Hf65": "Cl66 2.52, Cl69 2.52, Cl67 2.52, Cl68 2.52, Ta62 2.61, Ta50 3.49, Ta58 3.49, Ta61 3.49, Ta63 3.49", "Cl66": "Hf65 2.52, Ta58 2.55", "Cl67": "Hf65 2.52, Ta61 2.56"}, "bader_charges_e": {"Ta58": 0.24, "Ta62": -0.41, "Hf65": 1.67, "Cl66": -0.71, "Cl67": -0.71, "sum over the atoms from the gas": -1.17}, "work_function_eV": 4.49, "dipole_e_Å": 0.36, "other_bonds_since_the_reactants": "Ta50–Cl69, Ta58–Hf65, Ta58–Cl66, Ta61–Hf65, Ta61–Cl67, Ta62–Hf65, Ta63–Hf65 and Ta63–Cl68 formed"}, {"state": "the path's start", "is": "no minimum, but the point from which DFT's free relaxation began, as the potential's search placed it", "energy_eV": -0.4, "lengths_Å": {"Hf65–Cl67": 2.3, "Hf65–Ta50": 5.03, "Cl67–Ta62": 6.48}}, {"state": "the path's end", "is": "a minimum", "energy_eV": -3.66, "lengths_Å": {"Hf65–Cl67": 4.2, "Hf65–Ta50": 3.03, "Cl67–Ta62": 5.02}, "bonded_neighbours_Å": {"Ta50": "Cl67 2.75, 10 Ta at 2.80 to 3.30, Hf65 3.03", "Ta62": "Cl66 2.68, 10 Ta at 2.75 to 3.40, Hf65 2.89", "Hf65": "Cl68 2.33, Cl69 2.58, Cl66 2.59, Ta51 2.88, Ta62 2.89, Ta50 3.03, Ta63 3.49", "Cl67": "Ta49 2.52, Ta54 2.52, Ta50 2.75"}, "bader_charges_e": {"Ta50": 0.15, "Ta62": -0.03, "Hf65": 1.37, "Cl67": -0.72, "sum over the atoms from the gas": -1.58}, "work_function_eV": 4.59, "dipole_e_Å": 0.3, "other_bonds_since_the_reactants": "Ta49–Cl67, Ta50–Cl67, Ta51–Hf65, Ta51–Cl69, Ta52–Cl69, Ta54–Cl67, Ta58–Cl66, Ta62–Hf65 and 4 more formed"}]}, "structures": {"about": "Positions in Å of the reacting groups and the atoms that hold them, with the vacuum along +z. The slab is periodic in its plane, so two bonded atoms may be printed a cell apart. The minima and saddles are r²SCAN+rVV10's.", "the path's start": "Ta49 3.80 5.38 12.89; Ta50 2.85 8.07 12.88; Ta51 1.90 10.76 12.89; Ta52 0.95 13.45 12.89; Ta54 5.70 8.06 12.89; Ta58 -2.86 8.06 12.89; Ta62 -0.01 8.07 12.89; Ta63 -0.95 10.76 12.89; Hf65 2.92 8.20 17.90; Cl66 0.93 7.49 16.97; Cl67 4.62 6.80 17.25; Cl68 2.72 8.15 20.20; Cl69 3.38 10.35 17.23", "the path's end": "Ta49 3.78 5.28 12.92; Ta50 2.82 8.09 12.97; Ta51 1.99 10.76 12.89; Ta52 0.96 13.50 12.90; Ta54 5.79 8.13 12.92; Ta58 -2.90 8.05 12.90; Ta62 0.03 7.99 12.89; Ta63 -1.04 10.82 12.98; Hf65 1.16 9.27 15.21; Cl66 -1.40 9.03 14.91; Cl67 4.56 6.86 14.72; Cl68 2.37 8.45 17.03; Cl69 0.52 11.76 14.91"}, "notes_on_the_results": {"doubts": ["Off the path, the search met a minimum at -3.43 eV in r²SCAN+rVV10, in which bonds have already changed (Hf65–Cl67 and Hf65–Cl69 parted). So there may be an easier way, and no value counts from it."]}, "run_times": ["search for the step's paths with the learned potential PET-MAD and D3(BJ) (69 atoms): 1,435 s on 16 vCPUs (AMD EPYC).", "first guesses at the step's saddles with the learned potential PET-MAD and D3(BJ) (69 atoms): 152 s on 16 vCPUs (AMD EPYC).", "searches for saddles and their ends with a learned potential, and not DFT, 3 runs (69 atoms): 16 to 68 s each on one shared H100.", "turning groups about their bonds, with no energies: 2 s on 4 vCPUs (AMD EPYC).", "relaxations with a learned potential, and not DFT, 2 runs (69 atoms): 26 to 35 s each on one shared H100.", "checks of the proposed structures with the learned potential PET-MAD and D3(BJ), 2 runs (69 atoms): 22 to 77 s each on 8 vCPUs (AMD EPYC).", "r²SCAN+rVV10 relaxation in our DFT code, with the learned potential PET-MAD choosing the steps, 16 runs (64 to 69 atoms): 230 to 1,092 s each on 16 vCPUs (AMD EPYC, AMD EPYC 9755, Intel Xeon, Intel Xeon Platinum 8375C).", "r²SCAN+rVV10 single point in our DFT code, with a search for lower electronic states, 21 runs (64 to 69 atoms): 1,048 to 9,537 s each on 16 vCPUs (AMD EPYC, Intel Xeon).", "r²SCAN+rVV10 relaxation of a molecule in our DFT code, with the learned potential PET-MAD choosing the steps (5 atoms): 16 s on 8 vCPUs (AMD EPYC).", "r²SCAN+rVV10 single point of a molecule in our DFT code, with a search for lower electronic states (5 atoms): 28 s on 8 vCPUs (AMD EPYC).", "r²SCAN+rVV10 search for saddles and their ends in our DFT code, with the learned potential PET-MAD choosing the steps, 2 runs (69 atoms): 15,016 to 38,605 s each on 16 vCPUs (AMD EPYC).", "search for the lowest product with the learned potential PET-MAD and D3(BJ) (69 atoms): 256 s on 16 vCPUs (AMD EPYC).", "rev-vdW-DF2 single point of a molecule in our DFT code, with a search for lower electronic states (5 atoms): 20 s on 8 vCPUs (AMD EPYC).", "RPBE single point of a molecule in our DFT code, with a search for lower electronic states (5 atoms): 10 s on 8 vCPUs (AMD EPYC).", "rev-vdW-DF2 single point in our DFT code, with a search for lower electronic states, 3 runs (64 to 69 atoms): 613 to 1,139 s each on 16 vCPUs (AMD EPYC, Intel Xeon).", "RPBE single point in our DFT code, with a search for lower electronic states, 3 runs (64 to 69 atoms): 493 to 1,025 s each on 16 vCPUs (AMD EPYC, Intel Xeon).", "rev-vdW-DF2 single points on 2 structures in our DFT code, with a search for lower electronic states (69 atoms): 1,941 s on 16 vCPUs (Intel Xeon).", "RPBE single points on 2 structures in our DFT code, with a search for lower electronic states (69 atoms): 1,358 s on 16 vCPUs (AMD EPYC).", "r²SCAN+rVV10 force constants by finite differences in our DFT code, 7 runs (64 to 69 atoms): 524 to 2,797 s each on 16 vCPUs (AMD EPYC, Intel Xeon 6975P-C).", "r²SCAN+rVV10 force constants by finite differences in our DFT code (5 atoms): 83 s on 8 vCPUs (AMD EPYC).", "rev-vdW-DF2 single points on 3 structures in our DFT code, with a search for lower electronic states (69 atoms): 3,127 s on 16 vCPUs (Intel Xeon).", "RPBE single points on 3 structures in our DFT code, with a search for lower electronic states (69 atoms): 2,024 s on 16 vCPUs (AMD EPYC)."]}